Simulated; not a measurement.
{"formula": "MgSn2O5", "space_group": "Cmcm", "property": "point defect", "of": {"defect": "Sb on Sn's site"}, "method": {"name": "r²SCAN supercell at one k-point, searched from several starting structures in PBEsol, relaxed in VASP, given its energies by single points in our DFT code, corrected for its size, and set against HSE06's band edges", "program": "VASP 6.6.1 for the supercells' structures, with our DFT code for their energies, our DFT code for the band edges and the permittivity, and pydefect 0.10.1 for the correction", "known_error": "Twenty donors' levels were 0.15 eV from measured ones on average, but the seven deeper than 0.1 eV were 0.4 off and the worst 1.4; formation energies were 0.5 eV off for Schottky and Frenkel pairs, nearly all in halides, and a like calculation of neutral oxygen vacancies was 0.8 eV off. All those tests but the oxygen vacancies' had VASP's energies for the supercells, and not our DFT code's. The cells weren't relaxed again in our DFT code, which would usually change the energies only slightly."}, "notes": ["Charges from +1 to −1 were calculated, in a supercell of 80 atoms whose images lie 10.2 Å apart. There, at one mean-value k-point, away from Γ, VASP relaxed eleven defect structures with PBEsol, and then, with r²SCAN, the best at each charge that the defect held. A relaxation stops, often at its first step in the second functional, once it is predicted to gain under 4 meV more in the first or 8 meV in the second, and that gain is counted. One that runs out of steps may have up to 50 meV left. The size correction (after Kumagai and Oba) uses a static permittivity of 8.1 to 10.8 by axis.", "The remaining notes are on the crystal's structure and ground state.", "The gap in r²SCAN is typically 20 to 30% too narrow, by our tests."], "caution": "Some of these results are doubtful; see the notes after them.", "structure": {"cell": {"a": 3.941, "b": 10.319, "c": 10.214}, "sites": [["Mg", "4c", 0, 0.1877, 0.25], ["Sn", "8f", 0, 0.1356, 0.5666], ["O", "4c", 0, 0.7745, 0.25], ["O", "8f", 0, 0.0516, 0.1151], ["O", "8f", 0, 0.3059, 0.0642]], "relaxed_in": "r²SCAN", "starting_structure": "a calculated one from the Materials Project"}, "values": {"host_band_gap_eV": 3.6, "stable_charges": [1, 0], "further_charges_may_be_stable": true, "transition_levels": [{"charges": "+1/0", "above_valence_band_eV": null, "below_conduction_band_eV": null}], "formation_energy_with_fermi_level_at_valence_band_top_eV": {"+1": -2.68, "0": null, "-1": 4.94}, "formation_energy_with_fermi_level_in_mid_gap_eV": -0.88, "growth_for_these_energies": {"favours_the_defect": "most", "chemical_potentials_from_elements_at_0_K_eV": {"Sb": -0.47, "Sn": -1.31}, "in_equilibrium_with": ["the phases into which the crystal would decompose, in its place", "solid SnO₂ from the Materials Project", "solid Mg₂SnO₄ from Alexandria", "solid Mg₄Sb₂O₉ from Alexandria", "solid MgSb₂O₄ from the Materials Project"]}, "unpaired_electrons": {"+1": 0, "0": 1}}, "ground_state": {"method": "r²SCAN", "program": "our DFT code", "energy_above_hull_meV_per_atom": 57, "magnetic_order": "none"}, "notes_on_the_results": {"notes": ["Aligned by the mean electrostatic potential, HSE06's valence-band top lies 0.76 eV below r²SCAN's, and its conduction-band bottom 0.21 eV above r²SCAN's, whose gap is 2.62 eV with the supercell's settings. These values leave out spin–orbit coupling, which hardly changes the ground state's gap. Unless it is said below, a deep level stays put while those edges move, so its depth changes by that edge's shift.", "The formation energies and levels are from single points in our DFT code with r²SCAN, at the same k-point, on the structures that VASP relaxed: the perfect cell's and the defect's at charges of +1 and −1, and also as the trapped electron distorts it. The elements' energies are our DFT code's too, as the chemical potentials are. The structures, the spins, the orbitals that decide which states count and the relaxation that follows a capture are VASP's. So are r²SCAN's own gap and band edges above.", "It isn't known whether the defect can turn negative.", "At a charge of +1, it has 6 O at 1.94 to 2.11 Å, where Sn had 6 O at 1.99 to 2.21 Å. At a charge of 0 the defect has the localised electron. 28% of its orbital is on one Sb, with 42% in all on five O nearby. The Sb's 6 bonds to O, of 1.94 to 2.11 Å, lengthen by between 0.05 and 0.17 Å.", "These energies put the crystal 57 meV per atom above its competing phases of other formulas, so it is taken as level with them, which narrows the chemical potentials' range or fixes them.", "The following capture's numbers are only for information, and aren't settled, since the energy of one of its two charges isn't. At a charge of 0 the defect can capture a hole from the valence-band top, which frees 3.37 eV. The atoms then move, by 1.7 amu^½ Å in mass-weighted distance, and give 1.12 eV to phonons, so the emission peaks at 2.25 eV. Of that relaxation, 0.33 eV is the correction for the cell's size, mostly for the ions' polarisation beyond it. The motion and its forces are only those within the cell. By the forces that set off that motion, the phonons' mean energy is 69 meV, and so the Huang–Rhys factor is 16. That makes the band 0.66 eV wide at half its height in the cold, and 0.70 eV at 300 K. The two states' parabolas cross 1.1 eV up, which is the classical barrier to capture without light. Any error in HSE06's gap passes into these energies.", "At a charge of 0 the electron is loosely trapped. In our tests such ones came out up to 1.1 eV deeper than in HSE06, so that charge's energy and levels aren't settled.", "These numbers aren't settled, and are only for information. With the Fermi level at the valence-band top, the formation energy came out at 0.68 eV at a charge of 0. A localised carrier's energy is from an orbital of the distorted cell without it, and moves with its band edge from r²SCAN to HSE06. Counted from the valence-band top, the runs put the level (+1/0) at 3.37 eV.", "O₂ is taken as no richer than at 1000 K and 1 bar, and all else is at 0 K. With the Fermi level less than 2.68 eV above the valence-band top its energy is below zero, so it would form until it had pushed the Fermi level back. No growth is in equilibrium with so unstable a crystal. Its own atoms' chemical potentials are on average 0.06 eV higher than those that are used, and one element's may be many times that, which would shift the formation energies, but not the levels.", "Only the nearest neighbours are listed, so longer bonds may be left out. HSE06 often makes so wide a gap too narrow, by a few tenths of an eV or, in the widest, by over 2 eV, so levels may lie further from one edge or both than is given, and one just inside the true gap may be missed. The edges' error also passes into the formation energies of charged states, and of those with a shallow or localised carrier."]}, "run_times": {"this_property": ["Our DFT code, r²SCAN single point, 5 runs: from 13 s (16 atoms, 48 k-points) to 48 s (80 atoms, 1 k-point) on 4 vCPUs (Intel Xeon), summing to 2.5 min.", "Our DFT code, HSE06 single point with band energies (16 atoms, 81 k-points, bands at 3 k-points): 86 s on 16 vCPUs (AMD EPYC).", "Our DFT code, r²SCAN single point with band energies, 2 runs (16 atoms, 96 k-points): 8 s (bands at 4 k-points) and 43 s (bands at 15 k-points) on 4 vCPUs (Intel Xeon).", "Our DFT code, r²SCAN DFPT Γ-point phonons, permittivity and Born charges with their ground state (16 atoms, 80 k-points, further k-points of its own for the field's response): 88 s on 4 vCPUs (Intel Xeon 6975P-C).", "pydefect, finite-size charge corrections, 17 runs: 2 to 4 s each on 4 vCPUs (AMD EPYC), summing to 42 s.", "Its runs, timed or not, include those on the perfect crystal, and any on an element, but not those behind its hull of competing phases."]}}